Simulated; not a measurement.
{"step": "HCHO* → HCO* + H*", "face": "Rh(111)", "about": "Part of a network of reactions for the thermal atomic layer deposition of Rh on itself. The slab was cut from the crystal at rev-vdW-DF2's lattice (a = 3.811 Å), and is 6.6 Å thick, with its lowest 50% of atoms held. In rev-vdW-DF2's tests of this slab with Cl, CO and an adatom, a finer k-mesh than the energies' moved an energy of adsorption by up to 0.01 eV (0.6%), a wider cell (where the site was the same) by 0.04 eV (2.1%), and more held layers by 0.06 eV (3.0%), where the percentages are of those energies' mean size. The clean slab has no moment in rev-vdW-DF2, but r²SCAN+rVV10 has a magnetic state that is 3 meV an atom lower, which isn't used.", "method": "Plane-wave PAW DFT in our DFT code. rev-vdW-DF2 made the structures and vibrations, from starts that learned potentials proposed, and r²SCAN+rVV10, optB88-vdW and RPBE are single points on those structures. optB88-vdW is close kin to rev-vdW-DF2, so their agreement shows little. RPBE has no dispersion, so it binds large fragments too weakly, to the slab and to each other. A star marks what is adsorbed. Energies are electronic, with no zero-point energy unless they say so. PET-MAD ran with D3 dispersion. The slab is Rh64, with its lowest 32 atoms held, in a cell of 1.01 nm² by 22.5 Å, with a dipole correction. Its k-mesh is 2×2 shifted for structures and 3×3 shifted for energies, which are extrapolated from a Gaussian smearing of 0.2 eV. Each energy had a search for lower electronic states. rev-vdW-DF2's also tested for a magnet, and the other methods have spin only where it found one. In a bond or a structure the slab's atoms are marked (s) and the layer's (l), and z is from the slab's highest atom under the layer alone. Atoms count as bonded within 1.22 times the sum of their covalent radii plus 0.1 Å, and hollows of different stacking aren't told apart. Wavenumbers are with the slab held still, so by the reduced mass the stretch of a bond to one of its atoms is too low, by up to about half where that atom is much the lighter. The layer is held still too, so the stretch of a heavy atom's bond to one of its light atoms can be several times too low. The layer's copies are spectators, and whatever the equation names is added to them. Every structure has that same count, which stay whole on the slab but are arranged anew, and its energy is taken against the layer alone, as its own search arranged it, which needn't be the lowest way. What is added can squeeze the spectators into the rest of a small cell, which can cost more than on a wide face at this coverage. Only a metal atom that is added, bare or in a complex, may bond to spectators, and not if one of its ligands is their like. Any other bond to one counts as another species, and so as another step. Whether such a layer would form, or last at a process's temperature, isn't tested here. Each reactant and product is at its lowest found, in a cell of its own with the whole layer.", "the_layer_alone_in_rev-vdW-DF2": {"copies_by_their_bonds": {"F to 2 Rh": 6, "F to 1 Rh": 4, "F to 3 Rh": 2}}, "search": "The learned potential PET-MAD began 18 scans and 40 guesses with the bonds half made, tried tops in 64 further arrangements of the spectators, and refined the lowest. DFT tried 4 of its lowest paths, and a lower one may exist. Moves between sites, of the spectators too, are taken to be faster than the step.", "known_errors": ["Against 15 barriers of small molecules on Ru, Rh, Ir and NiAl, derived from measurements (three are those of functionals that match molecular beams, one of them RPBE), the mean absolute error was 0.41 eV (46% of the mean size) in rev-vdW-DF2, 0.50 (55%) in r²SCAN+rVV10, 0.35 (39%) in optB88-vdW and 0.16 (18%) in RPBE. On average rev-vdW-DF2 put the 7 from the gas 0.56 eV (77%) too low, the 5 splittings on the surface 0.29 eV (31%) too low and the 3 recombinations 0.28 eV (22%) too high. In rev-vdW-DF2, 29 differences between them of over 0.2 eV (0.87 on average) were 58% off, and 86% had the right sign. So rev-vdW-DF2 missed our pass mark (0.2 eV and 25%, with differences under 50% off and 85% right in sign). RPBE met it. Trends between faces are barely tested. No measured case had a halogen, a precursor or a large ligand, or was on Mo or a silicide.", "That check is of clean faces. Among spectators only two values were checked, water's binding among O on Ru and CO's barrier to burning among O on Rh (with 0.44 of a layer, against the measured 0.5), and the mean absolute error was 0.18 eV (20% of the mean size) in rev-vdW-DF2, 0.33 (37%) in r²SCAN+rVV10, 0.18 (21%) in optB88-vdW and 0.27 (30%) in RPBE. These are too few for a pass.", "A lower arrangement may exist. A fragment that is no step's reactant has seldom had such a start.", "It found one for 1 of the 2 that had none.", "In 14 random cases with no spin in the narrower cells, VASP's r²SCAN+rVV10 gave the saddles' heights over their two ends within 0.008 eV of this program's on average (1.0% of their mean size), and 0.04 eV at worst."], "outcome": "On the lowest proposed path DFT couldn't converge this step's saddle, so the barrier is only an estimate, which may be too high or too low. The top is no stationary point: DFT relaxed it with its reacting coordinates held where PET-MAD's path was highest, and with springs on any other bond within the adsorbate that was about to part. ", "top_above_the_reactants_eV": {"clean": {"rev-vdW-DF2": 0.13, "r²SCAN+rVV10": 0.11, "optB88-vdW": 0.22, "RPBE": 0.14}}, "top_above_the_free_molecule_eV": {"clean": {"rev-vdW-DF2": -1.0, "r²SCAN+rVV10": -1.29, "optB88-vdW": -0.9, "RPBE": -0.21}}, "top_above_the_products_eV": {"clean": {"rev-vdW-DF2": 0.65, "r²SCAN+rVV10": 0.68, "optB88-vdW": 0.64, "RPBE": 0.63}}, "reaction_energy_eV": {"covered": {"rev-vdW-DF2": 1.08, "r²SCAN+rVV10": 1.05, "optB88-vdW": 1.22, "RPBE": 1.44, "range": "0.39 eV, 33% of their mean size (0.17 eV without RPBE)", "signs": "agree"}, "clean": {"rev-vdW-DF2": -0.52, "r²SCAN+rVV10": -0.57, "optB88-vdW": -0.43, "RPBE": -0.49}}, "in_rev-vdW-DF2": {"apart": {"HCHO*": "O to 1 Rh", "HCO*": "C to 1 Rh; O to 1 Rh", "H*": "H to 3 Rh"}, "at_the_top": {"bonds_to_the_slab_Å": {"C1–Rh(s)": [2.32], "H3–Rh(s)": [1.64]}, "own_bonds_Å": {"C1–H2": 1.12, "C1–H3": 1.4, "C1–O4": 1.17}, "bader_charge_e": 0.35, "bader_charges_e": {"C1": 0.98, "H2": 0.29, "H3": 0.05, "O4": -0.96}, "work_function_eV": {"the_layer_alone": 8.14, "with_it": 7.52}, "wavenumbers_cm-1": "168i 84 116 187 280 585 705 907 1149 1676 1856 2668", "to_the_nearest_spectators_Å": ["H2–F(l) 1.73", "H3–F(l) 2.14", "C1–F(l) 2.65"]}}, "doubts": ["The barrier to getting through the layer from the gas has no estimate here, and may be what limits this step.", "Some of these results are doubtful; see the notes after them."], "notes_on_the_results": {"doubts": ["In rev-vdW-DF2 4 of 5 starts of HCO* didn't stay as they were. The lowest of those became CO* + H*, 2.47 eV below the given state, which may be short-lived.", "In rev-vdW-DF2 1 of 3 starts of HCO* on the clean face didn't stay as they were. The lowest of those became CO* + H*, 1.05 eV below the given state, which may be short-lived."]}, "run_times": ["a search for a fragment's layers with the learned potential PET-MAD (88 atoms): 1,709 s on 16 vCPUs (AMD EPYC).", "anneals by molecular dynamics, and relaxations with a learned potential, and not DFT (76 atoms): 104 s on one shared H100.", "relaxations with a learned potential, and not DFT (76 atoms): 2 s on one shared H100.", "rev-vdW-DF2 relaxation of a slab in our DFT code, 4 runs (76 atoms): 58 to 104 s each on 16 vCPUs (AMD EPYC).", "rev-vdW-DF2 single point on a slab in our DFT code, with a search for lower electronic states, 3 runs (76 to 80 atoms): 21 to 408 s each on 16 vCPUs (AMD EPYC).", "a search for a fragment's poses with the learned potential PET-MAD (68 atoms): 93 s on 16 vCPUs (AMD EPYC).", "a search for a step's saddles with the learned potential PET-MAD, 2 runs (68 to 80 atoms): 809 to 1,472 s each on 16 vCPUs (AMD EPYC, Intel Xeon).", "a search for a fragment's poses among spectators with the learned potential PET-MAD (80 atoms): 485 s on 16 vCPUs (Intel Xeon).", "rev-vdW-DF2 search for a saddle and its ends in our DFT code, with the learned potential PET-MAD choosing the steps (80 atoms): 3,629 s on 16 vCPUs (AMD EPYC).", "r²SCAN+rVV10 single point on a slab in our DFT code, with a search for lower electronic states, 2 runs (76 to 80 atoms): 120 to 205 s each on 16 vCPUs (AMD EPYC).", "optB88-vdW single point on a slab in our DFT code, with a search for lower electronic states, 2 runs (76 to 80 atoms): 36 to 64 s each on 16 vCPUs (AMD EPYC).", "RPBE single point on a slab in our DFT code, with a search for lower electronic states, 2 runs (76 to 80 atoms): 35 to 84 s each on 16 vCPUs (AMD EPYC, Intel Xeon).", "rev-vdW-DF2 force constants of an adsorbate by finite differences in our DFT code (80 atoms): 411 s on 16 vCPUs (Intel Xeon)."]}